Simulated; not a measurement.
{"formula": "InTiF5", "space_group": "Immm", "property": "effective masses", "method": {"name": "r²SCAN+U without spin–orbit coupling or phonons, as the bare bands' conductivity masses, averaged over each edge's carriers at 300 K", "program": "The DFT code and BoltzTraP2 26.3.1", "known_error": "We have no test on bands as narrow as its electrons', whose masses depend strongly on the functional and the U, and whose real carriers often hop as small polarons."}, "notes": ["A carrier's mass is the harmonic mean over directions.", "The distance to the next band is the least at one k-point, among the states within 0.1 eV of the edge.", "Values are capped at 50 mₑ. A heavier mass is only rough, and the interpolation's noise can make it far too light.", "Coordinates of k are in the reciprocal axes of the conventional cell.", "The remaining notes are on the crystal's structure and ground state.", "In our tests on five chlorides and bromides, the gap in r²SCAN with a U was up to 1.5 eV too narrow. We have tested no fluoride, whose gap may be several eV too narrow."], "values": {"electron_mass_mₑ": 5.2, "electron_masses_by_direction_mₑ": {"along a": 1.8, "along b": 37, "along c": "over 50"}, "electron_density_of_states_mass_mₑ": 12, "effective_density_of_conduction_states_at_300_K_per_cm3": 1e+21, "conduction_bottom_at": "zone-boundary point k = (0, 0.5, 0.5)", "distance_to_the_next_conduction_band_eV": 0.12, "hole_mass_mₑ": 1.1, "hole_masses_by_direction_mₑ": {"along a": 0.66, "along c": 1.1, "along b": 2.7}, "hole_density_of_states_mass_mₑ": 1.8, "effective_density_of_valence_states_at_300_K_per_cm3": 6.1e+19, "valence_top_at": "zone-boundary point k = (0.5, 0, 0.5)", "distance_to_the_next_valence_band_eV": "over 3"}, "structure": {"cell": {"a": 3.913, "b": 7.67, "c": 8.95}, "sites": [["In", "2a", 0, 0, 0], ["Ti", "2c", 0.5, 0.5, 0], ["F", "2d", 0.5, 0, 0.5], ["F", "4h", 0, 0.2421, 0.5], ["F", "4i", 0, 0, 0.2949]], "relaxed_in": "r²SCAN+U (U = 1.4 eV on Ti)", "starting_structure": "a calculated one from the Alexandria database"}, "ground_state": {"method": "r²SCAN+U", "program": "dft", "energy_above_hull_meV_per_atom": 85, "magnetic_order": "none"}, "notes_on_the_results": {"notes": ["Electrons, whose edge lies at the zone-boundary point k = (0, 0.5, 0.5): 1.83 mₑ along a, 37.3 along b and 5500 along c, with a harmonic mean of 5.23. Their density-of-states mass, with all bands and valleys, is 11.9 mₑ. At the edge's own wavevector, the next band lies 0.16 eV higher. Among the states within 0.1 eV of the edge, that vertical distance falls to about 0.12 eV.", "Holes, whose edge lies at the zone-boundary point k = (0.5, 0, 0.5): 0.66 mₑ along a, 1.11 along c and 2.73 along b, with a harmonic mean of 1.08. Their density-of-states mass, with all bands and valleys, is 1.81 mₑ. At the edge's own wavevector, the next band lies 3.27 eV lower. Among the states within 0.1 eV of the edge, that vertical distance falls to about 3.17 eV.", "The remaining notes are on the crystal's structure and ground state.", "The crystal's relaxation began in space group Imm2 with 7 atoms in the primitive cell, and ended within 0.03 Å of the higher symmetry of space group Immm."]}, "run_times": {"this_property": ["r²SCAN+U single point with band energies (7 atoms, 320 k-points, bands at 78 k-points): 17 s on 4 vCPUs (AMD EPYC).", "r²SCAN+U single point with band energies, 4 runs (7 atoms, 320 k-points): from 9 s (bands at 258 k-points) to 17 s (bands at 320 k-points) on 16 vCPUs (AMD EPYC), summing to 46 s.", "BoltzTraP2, band interpolation and Boltzmann transport (7 atoms, 3 bands, 581 irreducible k-points): 8 s on 4 vCPUs (AMD EPYC).", "Together these used 14 vCPU-minutes."]}}